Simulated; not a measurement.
{"what": "the N 1s, Zn 2p, Ga 2p and O 1s XPS lines at a defect", "defect": "a vacancy of O", "passivant": "NH", "place": "0.4 Å into the amorphous In₃GaZn₂O₈ from interface 1, amorphous In₃GaZn₂O₈ under amorphous Al₂O₃", "stack": "amorphous Al₂O₃ on amorphous In₃GaZn₂O₈", "model": "The clean cell has 270 atoms and is 11.0 × 11.0 Å in the plane. It repeats 15 Å of amorphous In₃GaZn₂O₈ and 12 Å of amorphous Al₂O₃, with no vacuum. The periodic stack has 15 Å of amorphous In₃GaZn₂O₈ and 12 Å of amorphous Al₂O₃, with two abrupt interfaces and no hydrogen. Both glasses were melted and quenched together, with walls to keep their cations from mixing, on the learned potential NEP89, and then annealed on the learned potential PET-MAD, while a restraint kept the layers from polarising along the normal. This one was chosen from 8 that r²SCAN relaxed, by their energies, gaps, built-in fields and odd coordinations. It was quenched as InGaZnO₄, and In then replaced half of the Ga, evenly in depth and on the sites with more neighbours. r²SCAN aged it by keeping whichever of 882 local disturbances lowered it, and relaxed its atoms and its period at a fixed area. The glass rearranged on that replacement, with atoms moving by up to 2.1 Å, so a site may have other neighbours than in the InGaZnO₄ stack. It is one model of many possible local structures.", "method": "XPS binding energies by ΔSCF in VASP 6.6.1, with plane waves to 420 eV and PAW potentials, in the screened hybrid HSE06, the meta-GGA r²SCAN and the GGA PBEsol, each self-consistent. A binding energy is the total energy with one core electron taken from one atom, less the ground state's, with the atoms held. The valence electrons relax about the hole. The hole is spherical and has no spin, and the other core electrons are frozen, so there are no multiplets, spin–orbit splittings, satellites or widths. The structures were relaxed beforehand in our DFT code's HSE06. The runs have the one k-point (¼, ¼, ¼). The electron leaves the cell, and the hole's periodic images are removed by this study's own solution of Komsa and Pasquarello's model, with the layers' calculated optical permittivities. That leaves a lone hole at its nearest interface, with the thick layer on each side going on for ever, and with any layer of under 8.5 Å between them as it is. No layer has free carriers. The defect has the lowest form that a search found near its site, from starts that were built by rule or proposed by learned potentials. It's named as it was built, and its bonds show what it became. Only a few of the added and near atoms have a hole. Most near ones were picked for a bond to an added atom or for the largest change of their potential in our DFT code, so they aren't typical. Each charge has the spin that a search for lower electronic states found in our DFT code, and keeps it with the hole. Of the charges that stayed at the defect, those given are up to three that HSE06 has lowest as the Fermi level crosses the upper half of the gap of amorphous In₃GaZn₂O₈, with the one at its top, and the neutral one of a bare O vacancy. None under −4 was tried, and those over +4 only for some impurities and added protons. The defect's own images are removed by that model too, with static permittivities, and its cell is lined up with the clean stack at the far atoms. The PAW files are Al_GW, Ga_d, H, In_d, N, O and Zn. VASP's warning from BRMIX comes once, as a charged cell's run starts from neutral atoms' densities, and is harmless there. Where mixing didn't settle, a run went on by direct minimisation, and any error from FEXCP is that first try's.", "known_errors": "Against measurements, this study's HSE06 values (r²SCAN's at metals) were off on average by 0.32 eV (28.4%) in 55 shifts of atoms at interfaces or defects (with the right sign in 50 of the 51 of 0.3 eV or more), 0.33 eV (12.1%) in 16 shifts between layers (with the right sign in 16 of the 16 of 0.3 eV or more) and 0.42 eV (42% of a typical shift of 1 eV) in 38 lines counted from another element's or from a metal's Fermi level. Our marks are 25% with nine right signs in ten for each of the first two groups, and 0.5 eV for the third. By those, the first misses. Without GeO₂'s values, whose miss led us to change Ge's PAW file, the first group was 0.29 eV (26.6%) off, and the first misses. 49 more measured values have no calculated one. A measured peak's assignment to a bonding is itself often inferred, and some were measured on another shell, as Ga's and Ge's 3d. Of the shifts in the first two groups, Ga's 6 were 0.39 eV (55%) off, too small; O's 12 were 0.50 eV (32.1%) off. As a test of the frozen core, HSE06's shifts between gas molecules were set against all-electron ΔSCF in PySCF: N 1s was, on average over 5 shifts, 0.07 eV (2%) off; Zn 2p was, on average over 2 shifts, 0.07 eV (5%) too small; Ga 2p was, on average over 2 shifts, 0.08 eV (5%) too large; O 1s was, on average over 15 shifts, 0.02 eV (1%) off. In r²SCAN, a cell of twice the area moved six shifts in three clean stacks by up to 0.04 eV (4% of a shift of 1 eV), and a 4 × 4 mesh of k-points by up to 0.01. A shift between two layers includes this model's interface dipole. Its error can only be judged from the band offsets, which have the functional's own error too. Over this study's defects the size checks average 0.02, 0.03 and 0.07 eV at charges 0, ±1 and ±2 (about 9, 3 and 6% of the initial-state changes), though far-reaching forms have none. At ±3 and ±4, where few have one, the correction for the defect's images averages 0.4 eV (25%). No higher charge has one, so those are the least sure. ", "notes": ["With the defect in charge +6, the passivant has left the vacancy's neighbours, and bonds only to O246, O204 and O253; N271 lies 3.5 Å from the site of O216, on which it was put; 36 bonds beyond the defect's own atoms have formed or broken, so the changes include a rearrangement of the stack; the far atoms' levels scatter by up to 0.29 eV about the model of its charge (29% of a shift of 1 eV), so the correction and line-up that all its values share are less sure. ", "With the defect in charge +3, N271 lies 2.5 Å from the site of O216, on which it was put; 15 bonds beyond the defect's own atoms have formed or broken, so the changes include a rearrangement of the stack.", "An unpaired electron splits the lines of the atoms that it lies on, and the values are of the mean.", "No value is given where it wasn't run, as r²SCAN's hole had drawn electrons into an empty level. That is so in HSE06 for N271 in charge +3.", "No value is given where the hole pulls an empty level under the filled ones, and draws electrons into it, which sudden photoemission need not do. That is so in r²SCAN and PBEsol for N271 in charge +3, and in PBEsol for Zn47 in charge +3."], "conventions": "A shift is positive where the binding energy is higher, and counts from a layer's mean line in the clean stack: Zn 2p, Ga 2p and O 1s from that of the amorphous In₃GaZn₂O₈ and O 1s from that of the amorphous Al₂O₃. A mean line is that of the layer's regular inner atoms, with their mean initial state and the mean screening of up to three of them. A shift's initial-state part is that of the core's Kohn–Sham level in the ground state, and its final-state part is the rest, which comes from how the hole is screened. Where both layers have an element, each atom's shift counts from the layer in which it lies. No shift between the two layers is given, since this model's interface dipole is probably far from a real stack's. Each binding energy is calculated as a difference from the same line in a gas, and put on an absolute scale by the measured N 1s at 405.56 eV in NH₃ (as given in Huang, J. Chem. Theory Comput., 20, 7990, 2024), Zn 2p₃/₂ at 1029.1 eV in Zn (as given in J. Chem. Phys., 68, 696, 1978) and O 1s at 539.9 eV in H₂O (as given in Huang, J. Chem. Theory Comput., 20, 7990, 2024). A shift uses no measured value. The valence edge of amorphous In₃GaZn₂O₈ is its bulk's, at the layer's middle in the clean stack, in each functional's own bands, and a crystal's includes spin–orbit coupling. Its distance from this cell's last filled level is our DFT code's, with r²SCAN's for PBEsol. A measurement from the Fermi level is higher by that level's height over the edge. An IAO charge is an atom's charge in our DFT code's intrinsic atomic orbitals, in HSE06, without the hole. Atoms keep their numbers in the clean stack. A depth counts from the plane that divides two layers, which an interface's own atoms can lie on either side of. Interface 1 is amorphous In₃GaZn₂O₈ under amorphous Al₂O₃. Interface 2 is amorphous In₃GaZn₂O₈ over amorphous Al₂O₃. Added atoms follow the last. A change is an atom's binding energy with the defect, less its own in the clean stack. Places in Å count from the defect's centre, with z across the layers. In the model of the images the defect is three Gaussian charges of either sign, at that centre and 4 Å above and below it, which add up to its own and are fitted to the far atoms' levels.", "mean_lines_of_the_clean_stack": [{"line": "Ga 2p", "layer": "amorphous In₃GaZn₂O₈", "inner_atoms": 6, "of_which_a_hole_counts_in_the_mean": 3, "shift_eV": "the zero", "Ga 2p binding energy from the valence edge of amorphous In₃GaZn₂O₈, less that of gaseous GaCl₃ from the vacuum, eV": {"HSE06": -10.93, "r²SCAN": -10.17, "PBEsol": -9.94}, "standard_deviation_of_their_initial_state_shifts_in_PBEsol_eV": 0.24, "slope_of_the_layer's_initial_state_shifts_along_z_in_PBEsol_eV_per_nm": 0.07, "part of the line that is screening by the other layers, in the continuum model, eV": 0.04}, {"line": "Zn 2p", "layer": "amorphous In₃GaZn₂O₈", "inner_atoms": 12, "of_which_a_hole_counts_in_the_mean": 3, "shift_eV": "the zero", "Zn 2p₃/₂ binding energy from the valence edge of amorphous In₃GaZn₂O₈, eV": {"HSE06": 1019.12, "r²SCAN": 1019.8, "PBEsol": 1019.92}, "standard_deviation_of_their_initial_state_shifts_in_PBEsol_eV": 0.19, "slope_of_the_layer's_initial_state_shifts_along_z_in_PBEsol_eV_per_nm": 0.07, "part of the line that is screening by the other layers, in the continuum model, eV": 0.03}, {"line": "O 1s", "layer": "amorphous In₃GaZn₂O₈", "inner_atoms": 47, "of_which_a_hole_counts_in_the_mean": 3, "shift_eV": "the zero", "O 1s binding energy from the valence edge of amorphous In₃GaZn₂O₈, eV": {"HSE06": 527.79, "r²SCAN": 528.61, "PBEsol": 528.94}, "standard_deviation_of_their_initial_state_shifts_in_PBEsol_eV": 0.36, "slope_of_the_layer's_initial_state_shifts_along_z_in_PBEsol_eV_per_nm": 0.07, "part of the line that is screening by the other layers, in the continuum model, eV": 0.03}, {"line": "O 1s", "layer": "amorphous Al₂O₃", "inner_atoms": 37, "of_which_a_hole_counts_in_the_mean": 3, "shift_eV": "the zero", "standard_deviation_of_their_initial_state_shifts_in_PBEsol_eV": 0.4, "slope_of_the_layer's_initial_state_shifts_along_z_in_PBEsol_eV_per_nm": 0.36, "part of the line that is screening by the other layers, in the continuum model, eV": -0.06}], "the_same_atoms_in_the_clean_stack": [{"atom": "Zn47", "place": "0.2 Å into the amorphous In₃GaZn₂O₈ from interface 1", "bonds_angstrom": {"O246": 1.839, "O216": 1.929, "O226": 2.017, "O240": 2.28}, "iao_charge": 1.53, "Zn 2p shift, eV": {"HSE06": 0.32, "r²SCAN": 0.34, "PBEsol": 0.36}, "parts_of_PBEsol's_shift_eV": {"initial_state": 0.12, "final_state": 0.24}}, {"atom": "Ga11", "place": "0.4 Å into the amorphous In₃GaZn₂O₈ from interface 1", "bonds_angstrom": {"O193": 1.813, "O216": 1.858, "O106": 1.862, "O101": 1.9}, "Ga 2p shift, eV": {"HSE06": -0.07, "r²SCAN": -0.04, "PBEsol": -0.02}, "parts_of_PBEsol's_shift_eV": {"initial_state": -0.2, "final_state": 0.18}}, {"atom": "O253", "place": "2.3 Å into the amorphous In₃GaZn₂O₈ from interface 1", "bonds_angstrom": {"Ga8": 1.809, "Ga18": 1.856, "Zn53": 1.961}, "bond_angles_degrees": [100, 116, 124], "iao_charge": -0.9, "O 1s shift, eV": {"HSE06": 0.31, "r²SCAN": 0.33, "PBEsol": 0.32}, "parts_of_PBEsol's_shift_eV": {"initial_state": -0.13, "final_state": 0.45}}], "with_the_defect": [{"net_spin_moment_mu_B": 0, "place": "0.6 Å into the amorphous In₃GaZn₂O₈ from interface 1", "new_bonds_angstrom": {"Ga1–O265": 1.97, "Ga8–O218": 1.87, "Ga11–O264": 1.86, "Ga18–O129": 1.89, "In23–O238": 2.33, "In30–O127": 2.14, "Zn44–O104": 2.03, "Zn52–O126": 2.13, "Zn53–O242": 2.0, "O73–Al151": 1.94, "O82–Al149": 2.08, "O115–Al182": 1.89, "O134–Al171": 2.01, "O139–Al141": 2.14, "O204–N271": 1.35, "O246–N271": 1.35, "O253–N271": 1.39}, "broken_bonds_angstrom": {"In4–O127": 2.55, "Ga8–O204": 2.54, "Ga18–O246": 2.39, "In26–O87": 3.51, "In30–O218": 3.76, "In40–O246": 2.9, "Zn44–O264": 3.02, "Zn47–O240": 3.02, "Zn52–O265": 2.88, "Zn53–O253": 3.67, "Zn54–O237": 2.94, "O82–Al176": 2.88, "O134–Al182": 2.64, "Al141–O219": 2.49, "Al150–O199": 3.01, "Al151–O233": 2.53}, "atoms_with_a_hole": [{"atom": "N271", "which": "added", "place": "0.9 Å into the amorphous In₃GaZn₂O₈ from interface 1", "bonds_angstrom": {"H272": 1.033, "O246": 1.345, "O204": 1.351, "O253": 1.387}, "iao_charge": 0.52}, {"atom": "Zn47", "which": "3.1 Å from the defect's centre", "place": "0.5 Å into the amorphous In₃GaZn₂O₈ from interface 1", "bonds_angstrom": {"O268": 1.929, "O226": 1.968, "O246": 1.972}, "iao_charge": 1.56, "parts_of_PBEsol's_shift_eV": {"final_state": 0.15}, "change_eV": {"r²SCAN": 2.0}, "parts_of_PBEsol's_change_eV": {"final_state": -0.09}}, {"atom": "Ga11", "which": "3.4 Å from the defect's centre", "place": "0.2 Å into the amorphous In₃GaZn₂O₈ from interface 1", "bonds_angstrom": {"O193": 1.815, "O106": 1.827, "O264": 1.856, "O101": 1.865}, "iao_charge": 1.12, "parts_of_PBEsol's_shift_eV": {"initial_state": 0.93, "final_state": 0.16}, "parts_of_PBEsol's_change_eV": {"final_state": -0.02}}, {"atom": "O253", "which": "bonded to the added N", "place": "1.9 Å into the amorphous In₃GaZn₂O₈ from interface 1", "bonds_angstrom": {"N271": 1.387, "Ga18": 1.917, "Ga8": 2.016}, "bond_angles_degrees": [108, 109, 124], "iao_charge": -0.44, "parts_of_PBEsol's_shift_eV": {"initial_state": 3.76, "final_state": 0.69}, "parts_of_PBEsol's_change_eV": {"final_state": 0.24}}], "near_atoms_angstrom": {"H272": [0.35, -0.21, 0.31], "N271": [-0.35, 0.21, -0.32], "O204": [0.31, 0.41], "O246": [0.14, 1.33, -0.89], "O253": [-0.6, -0.64, -1.38], "O240": [0.18, 2.32], "Al172": [-1.46, 0.15, 2.61], "Ga18": [-0.08, 0.24, -3.0], "Ga8": [-2.39, -1.53], "O83": [-2.58, 0.2], "Zn47": [0.32, 3.04, 0.08], "O193": [2.49, -1.22, -1.31], "O61": [-0.69, -1.41, 2.68], "Al149": [-2.69, 1.76, 0.39], "O101": [2.41, -0.87, 2.0], "Ga11": [3.24, -1.08, 0.34], "Al164": [1.69, 0.41, 3.01], "O105": [-1.69, 3.19, 0.0], "O130": [-2.99, 1.68, -1.4]}}, {"net_spin_moment_mu_B": 1, "hirshfeld_spins_in_dft's_HSE06": {"O246": 0.32}, "place": "1.0 Å into the amorphous In₃GaZn₂O₈ from interface 1", "new_bonds_angstrom": {"Ga11–O264": 1.86, "Ga18–O129": 1.97, "Ga18–N271": 1.97, "Zn47–O268": 1.94, "O115–Al182": 2.24, "Al178–O199": 1.96, "O246–N271": 1.3}, "broken_bonds_angstrom": {"Ga18–O246": 2.89, "In40–O246": 3.65, "Zn44–O264": 2.99, "Zn47–O240": 2.92, "Al141–O219": 2.39, "Al150–O199": 2.92, "Al151–O233": 2.59}, "atoms_with_a_hole": [{"atom": "N271", "which": "added", "place": "1.4 Å into the amorphous In₃GaZn₂O₈ from interface 1", "bonds_angstrom": {"H272": 1.026, "O246": 1.304, "Ga18": 1.973}, "bond_angles_degrees": [112, 122, 125], "iao_charge": -0.2}, {"atom": "Zn47", "which": "2.5 Å from the defect's centre", "place": "0.4 Å into the amorphous In₃GaZn₂O₈ from interface 1", "bonds_angstrom": {"O246": 1.919, "O268": 1.943, "O226": 1.958, "O105": 2.022}, "iao_charge": 1.56, "Zn 2p shift, eV": {"HSE06": 1.48, "r²SCAN": 1.46}, "change_eV": {"r²SCAN": 1.12}}, {"atom": "Ga11", "which": "3.4 Å from the defect's centre", "place": "0.2 Å into the amorphous In₃GaZn₂O₈ from interface 1", "bonds_angstrom": {"O193": 1.813, "O106": 1.859, "O264": 1.865, "O101": 1.871}, "Ga 2p shift, eV": {"HSE06": 0.76, "r²SCAN": 0.74, "PBEsol": 0.73}, "parts_of_PBEsol's_shift_eV": {"final_state": 0.18}, "change_eV": {"HSE06": 0.83, "r²SCAN": 0.78, "PBEsol": 0.75}, "parts_of_PBEsol's_change_eV": {"initial_state": 0.76, "final_state": -0.01}}, {"atom": "O253", "which": "2.7 Å from the defect's centre", "place": "2.3 Å into the amorphous In₃GaZn₂O₈ from interface 1", "bonds_angstrom": {"Ga8": 1.814, "Ga18": 1.905, "Zn53": 1.938}, "bond_angles_degrees": [94, 119, 127], "iao_charge": -0.91, "O 1s shift, eV": {"HSE06": 0.93, "r²SCAN": 0.93, "PBEsol": 0.85}, "parts_of_PBEsol's_shift_eV": {"initial_state": 0.48, "final_state": 0.37}, "change_eV": {"HSE06": 0.62, "r²SCAN": 0.6, "PBEsol": 0.53}, "parts_of_PBEsol's_change_eV": {"final_state": -0.08}}], "near_atoms_angstrom": {"H272": [-0.21, -0.13, 0.45], "N271": [0.21, 0.13, -0.45], "O246": [0.99, 1.17, -0.35], "Ga18": [-0.3, -0.65, -2.19], "O204": [-2.18, -0.22, 1.04], "Zn47": [-0.03, 2.46, 0.64], "O253": [-1.3, -2.0, -1.3], "O240": [-0.28, 0.46, 2.75], "Ga8": [-2.5, -1.75, 0.05], "O193": [-1.95, -0.93], "O85": [1.31, 0.15, -2.95], "O105": [-2.03, 2.49, 0.34], "Ga11": [2.83, -1.7, 0.75], "Al149": [-3.17, 0.56], "O101": [2.0, 2.42], "O78": [0.53, -3.11], "Al172": [-1.97, -0.42, 2.9], "Al164": [1.25, -0.19, 3.38], "In40": [2.25]}, "PBEsol's initial-state changes of the near atoms' lines, with no hole, eV": {"O246 1s": 3.1, "Ga18 2p": 0.84, "O204 1s": 0.89, "O240 1s": 0.03, "Ga8 2p": 0.71, "O193 1s": 0.81, "O85 1s": 0.58, "O105 1s": 2.01, "Ga11 2p": 0.76, "Al149 2p": 1.26, "O101 1s": 0.29, "O78 1s": 1.04, "Al172 2p": 0.38, "Al164 2p": 0.1, "In40 3d": 1.31}}, {"net_spin_moment_mu_B": 0, "Fermi levels at which our DFT code's HSE06 has it lowest of the charges that stayed at the defect, in eV over the valence edge of amorphous In₃GaZn₂O₈ where that layer comes nearest, in a gap of 2.26 eV": [1.5, 2.26], "place": "1.1 Å into the amorphous In₃GaZn₂O₈ from interface 1", "new_bonds_angstrom": {"Ga11–N271": 1.91, "Zn47–N271": 1.98, "Al179–N271": 2.0, "N271–H272": 1.02}, "broken_bonds_angstrom": {"In40–O105": 3.16}, "atoms_with_a_hole": [{"atom": "N271", "which": "added", "place": "0.6 Å into the amorphous In₃GaZn₂O₈ from interface 1", "bonds_angstrom": {"H272": 1.019, "Ga11": 1.905, "Zn47": 1.979, "Al179": 2.002}, "N 1s binding energy from the valence edge of amorphous In₃GaZn₂O₈, eV": {"HSE06": 394.57, "r²SCAN": 395.34, "PBEsol": 395.73}}, {"atom": "Zn47", "which": "bonded to the added N", "place": "0.2 Å into the amorphous In₃GaZn₂O₈ from interface 1", "bonds_angstrom": {"O246": 1.881, "N271": 1.979, "O226": 2.039, "O240": 2.21}, "iao_charge": 1.52, "Zn 2p shift, eV": {"HSE06": -0.05, "r²SCAN": -0.01, "PBEsol": 0.04}, "parts_of_PBEsol's_shift_eV": {"initial_state": -0.1, "final_state": 0.14}, "change_eV": {"HSE06": -0.37, "r²SCAN": -0.35, "PBEsol": -0.32}, "parts_of_PBEsol's_change_eV": {"initial_state": -0.22, "final_state": -0.1}}, {"atom": "Ga11", "which": "bonded to the added N", "place": "0.4 Å into the amorphous In₃GaZn₂O₈ from interface 1", "bonds_angstrom": {"O193": 1.829, "O106": 1.878, "O101": 1.902, "N271": 1.905}, "iao_charge": 1.04, "Ga 2p shift, eV": {"HSE06": -0.37, "r²SCAN": -0.32, "PBEsol": -0.27}, "parts_of_PBEsol's_shift_eV": {"initial_state": -0.32, "final_state": 0.05}, "change_eV": {"HSE06": -0.3, "r²SCAN": -0.28, "PBEsol": -0.26}, "parts_of_PBEsol's_change_eV": {"initial_state": -0.12, "final_state": -0.14}}, {"atom": "O253", "which": "4.5 Å from the defect's centre", "place": "2.3 Å into the amorphous In₃GaZn₂O₈ from interface 1", "bonds_angstrom": {"Ga8": 1.81, "Ga18": 1.862, "Zn53": 1.963}, "bond_angles_degrees": [98, 115, 126], "iao_charge": -0.9, "O 1s shift, eV": {"HSE06": 0.33, "r²SCAN": 0.34, "PBEsol": 0.33}, "parts_of_PBEsol's_shift_eV": {"initial_state": -0.1, "final_state": 0.43}, "change_eV": {"HSE06": 0.02, "r²SCAN": 0.02, "PBEsol": 0.01}, "parts_of_PBEsol's_change_eV": {"initial_state": 0.03, "final_state": -0.02}}], "near_atoms_angstrom": {"H272": [-0.03, 0.06, -0.51], "N271": [0.04, -0.05, 0.51], "Ga11": [0.29, 0.72], "Zn47": [0.41, 0.95], "Al179": [2.0, 0.21, 0.81], "O112": [2.42, 0.53, -0.88], "O106": [2.1, -1.58, 1.06], "O246": [-2.79, 0.11, -0.65], "O193": [-0.2, -2.83, -0.8], "O85": [-0.95, -0.74, -2.72], "O62": [1.69, 1.66, 1.92], "O226": [-1.61, 1.78, 2.45], "Al192": [0.13, 1.83, 2.9], "O266": [0.45, 2.48, -2.33], "Ga18": [-2.58, -1.25, -1.9], "O101": [-0.36, -2.43, 2.43], "Zn43": [0.44, -2.38, -2.53], "O215": [0.12, 0.15, 3.69], "In6": [-0.7, 1.18, -3.45], "O253": [-3.47, -2.7, -1.14]}, "PBEsol's initial-state changes of the near atoms' lines, with no hole, eV": {"Ga11 2p": -0.12, "Zn47 2p": -0.22, "Al179 2p": -0.13, "O112 1s": 0.01, "O106 1s": -0.12, "O246 1s": -0.01, "O193 1s": -0.14, "O85 1s": 0.01, "O62 1s": -0.15, "O226 1s": -0.35, "Al192 2p": -0.05, "O266 1s": 0.04, "Ga18 2p": 0.1, "O101 1s": -0.1, "Zn43 2p": -0.02, "O215 1s": -0.05, "In6 3d": 0.02}}], "agreement_of_the_functionals_on_the_changes": {"margin": 0.1, "all methods": {"on_each_atom's_sign": {"agree": 8, "disagree": 0, "too_close_to_tell": 1}, "on_each_pair's_order": {"agree": 34, "disagree": 0, "too_close_to_tell": 2}}, "r²SCAN against HSE06": {"on_each_atom's_sign": {"agree": 8, "disagree": 0, "too_close_to_tell": 1}, "on_each_pair's_order": {"agree": 34, "disagree": 0, "too_close_to_tell": 2}, "mean_difference": -0.04, "mean_absolute_difference_as_percent_of_the_mean_size": 4.0, "mean_absolute_difference_in_changes_between_atoms_as_percent_of_their_mean_size": 4.0}, "PBEsol against HSE06": {"on_each_atom's_sign": {"agree": 7, "disagree": 0, "too_close_to_tell": 1}, "on_each_pair's_order": {"agree": 27, "disagree": 0, "too_close_to_tell": 1}, "mean_difference": -0.104, "mean_absolute_difference_as_percent_of_the_mean_size": 10.1, "mean_absolute_difference_in_changes_between_atoms_as_percent_of_their_mean_size": 9.8}}, "median minutes for one hole on 32 CPUs, with each functional starting from the last one's orbitals": {"PBEsol": 6.1, "r²SCAN": 5.6, "HSE06": 53.0}, "run_times": ["single points of the ground state in VASP, in PBEsol, then r²SCAN, then HSE06, 4 runs (270 to 271 atoms): 3,053 to 8,163 s each on 32 vCPUs (AMD EPYC, Intel Xeon).", "single points with a core hole in VASP, in PBEsol, then r²SCAN, then HSE06, 26 runs (270 to 271 atoms): 2,311 to 7,254 s each on 32 vCPUs (AMD EPYC, Intel Xeon).", "single points with a core hole in VASP, in PBEsol, then r²SCAN (271 atoms): 9,889 s on 32 vCPUs (AMD EPYC)."]}